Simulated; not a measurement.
{"formula": "Ba4LaIr3O12", "space_group": "C2/m", "property": "dielectric response", "method": {"name": "PBEsol+U (U = 2.5 eV on Ir) perturbation theory, at 0 K, in its magnetic order", "program": "dft", "known_error": "In our tests of PBEsol on magnetic insulators, nearly all with a U, the electronic permittivity was typically 17% above the measured one (17 crystals, whose mean errors ran from 5 to 40%), and the static one typically 15% off, mostly too high, and at worst by about 43% (19, many measured at room temperature), but no tested crystal had a moment on a 4d or 5d metal."}, "notes": ["The remaining notes are on the crystal's structure and ground state.", "The ground state's two gaps alone don't show whether spin–orbit coupling has inverted the bands.", "The magnetic orders were compared without spin–orbit coupling, which is strong on Ir, and can change which is lowest.", "r²SCAN can choose the wrong magnetic order, or give one to a crystal that really has none."], "caution": "Some of these results are doubtful; see the notes after them.", "structure": {"cell": {"a": 10.251, "b": 5.995, "c": 10.751, "beta": 111.83}, "sites": [["Ba", "4i", 0.1281, 0, 0.3905], ["Ba", "4i", 0.2732, 0, 0.8428], ["La", "2a", 0, 0, 0], ["Ir", "2d", 0, 0.5, 0.5], ["Ir", "4i", 0.4324, 0, 0.2482], ["O", "4i", 0.2473, 0, 0.1127], ["O", "4i", 0.374, 0, 0.6061], ["O", "8j", 0.0111, 0.2641, 0.8465], ["O", "8j", 0.1129, 0.2637, 0.6328]], "relaxed_in": "r²SCAN", "starting_structure": "a guess, made by putting other elements into another crystal's structure, and relaxing or resizing it with learned potentials"}, "values": {"static_permittivity": null, "electronic_permittivity": null, "ionic_permittivity": null, "refractive_index": null, "principal_refractive_indices": null, "birefringence": null, "reflectance_below_the_gap": null, "electronic_polarisability_Å3_per_formula_unit": null, "static_permittivity_tensor": null, "electronic_permittivity_tensor": null, "born_charges_e": null, "infrared_active_frequencies_cm-1": null, "permittivity_that_each_adds": null, "other_optical_frequencies_cm-1": null, "highest_polar_longitudinal_frequency_cm-1": null}, "ground_state": {"method": "r²SCAN", "program": "dft", "energy_above_hull_meV_per_atom": 0, "magnetic_order": "antiferromagnetic"}, "notes_on_the_results": {"notes": ["In r²SCAN the gap is under 0.3 eV, so the crystal was relaxed again in PBEsol+U, with a U of 2.5 eV on Ir. These results are for that crystal, and the structure that is given is the one from which it began. The new cell is 2.1% smaller, and its gap on the k-mesh is 0.26 eV.", "The numbers that follow are only as calculated, and are too unsure to count as results. In PBEsol+U the least direct gap is only 0.26 eV, under our limit of 0.3 eV, below which the response to a field may not be converged.", "The k-mesh may be coarse for the vibrations. It wasn't refined further, since a small error in their forces would change the static permittivity by under 4%.", "Electronic permittivity ε∞, with the ions held: 9.18 along b, and from 14.66 to 16.78 in the plane of a and c, with a mean of 13.54. Well below the gap and above the vibrations, the mean gives a refractive index of 3.679, and the birefringence is 1.066. The least direct gap is only 0.26 eV in PBEsol+U, whose gaps are usually too narrow, so the electronic permittivity and the figures that grow with it may be too large. In our tests r²SCAN's ε∞ was 7% above measurement in GaAs, but 29% in Cu₂O, whose band edge has d states.", "Born charges in e, as means over directions, with their range over an element's sites: Ba +2.65 to +3.10, La +6.54, Ir +2.73 to +4.27, O −2.95 to −1.64.", "Static permittivity, with the ions free and the cell held: 22.9 along b, and from 31.1 to 40.0 in the plane of a and c, with a mean of 31.3. Of the 17.8 that the ions add to the mean permittivity, 3.76 comes from the vibration at 69 cm⁻¹ (kinetic energy 59% Ba, 28% Ir and 10% O), 2.75 from that at 92 cm⁻¹ (55% Ba, 22% O and 20% Ir) and 1.59 from that at 227 cm⁻¹ (43% Ir, 42% O and 15% La). The lowest vibration that adds 0.1 or more is at 50 cm⁻¹ (69% Ba, 12% O and 12% Ir), and adds 0.97. The polar vibrations' mean frequency, weighted by what each adds and taken over inverse squares, is 96 cm⁻¹.", "Optical vibrations at Γ, without the longitudinal shift, run from 43 to 762 cm⁻¹, and number 57. The lowest optical vibration's kinetic energy is 50% O, 28% Ir and 21% Ba, and the highest one's 97% O. With the field that a long polar wave brings, the polar vibrations reach 683 cm⁻¹ at most, so the highest frequency is still the 762 of one that isn't polar.", "Spin–orbit coupling may invert the bands, and these values, which leave it out, could then be far off.", "The remaining notes are on the crystal's structure and ground state.", "Without a U, the gap in r²SCAN of a compound with moments on an open d shell can be several times too narrow."]}, "run_times": {"this_property": ["PBEsol+U single point, 8 runs (20 atoms, spin-polarised): from 16 s (24 k-points, light settings) to 41 s (32 k-points) on 4 vCPUs (AMD EPYC), summing to 3.2 min.", "PBEsol+U single point, 2 runs (20 atoms, spin-polarised): 20 s (147 k-points) and 37 s (192 k-points) on 16 vCPUs (AMD EPYC).", "PBEsol+U search for the lowest filling of the orbitals, 2 runs (20 atoms, 15 k-points, spin-polarised, light settings): 26 s to 1.9 min each on 4 vCPUs (AMD EPYC).", "PBEsol+U relaxation (20 atoms, 64 k-points, spin-polarised, 8 steps): 39 s on 16 vCPUs (AMD EPYC).", "PBEsol+U single point with band energies, 3 runs (20 atoms, 147 k-points, spin-polarised): from 27 s (bands at 15 k-points) to 54 s (bands at 131 k-points) on 16 vCPUs (AMD EPYC), summing to 1.9 min.", "PBEsol+U DFPT Γ-point phonons, permittivity and Born charges with their ground state (20 atoms, 147 k-points, 256-point k-mesh for the density and further k-points of its own for the field's response, spin-polarised): 10 min on 32 vCPUs (AMD EPYC).", "Together these used 6.9 vCPU-hours."]}}